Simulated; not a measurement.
{"formula": "K2SCl4", "space_group": "I4/mmm", "property": "spin–orbit splittings at the band edges", "method": {"name": "r²SCAN with spin–orbit coupling", "program": "dft", "known_error": "In our tests on 11 semiconductors with no atom heavier than tellurium, r²SCAN's split-off energies were typically 5% under the measured ones (in Carrier and Wei, arXiv:cond-mat/0403409), while its gaps are usually too narrow, and its spin splittings have had only one test against measurement (Sakano et al., arXiv:1205.3005)."}, "notes": ["The bands, and so the gap, were made self-consistent with spin–orbit coupling, with no atom moved.", "The crystal has an inversion, which with time reversal keeps every level twofold, so no band's spins are split.", "Coordinates of k are in the reciprocal axes of the conventional cell.", "The remaining notes are on the crystal's structure and ground state.", "The gap of a halide in r²SCAN+rVV10 is typically 25 to 35% too narrow, by our tests."], "values": {"r²SCAN_gap_without_the_coupling_eV": 2.46, "r²SCAN_gap_with_the_coupling_eV": 2.46, "valence_top_at": "zone-boundary point k = (0.5, 0.5, 0.5)", "conduction_bottom_at": "near k = (0.51, 0.01, 0.01)", "valence_spin_splitting_meV": 0, "valence_spin_splitting_coefficient_α_eV_Å": 0, "conduction_spin_splitting_meV": 0, "conduction_spin_splitting_coefficient_α_eV_Å": 0}, "structure": {"cell": {"a": 6.959, "c": 8.132}, "sites": [["K", "4d", 0, 0.5, 0.25], ["S", "2a", 0, 0, 0], ["Cl", "8h", 0.2401, 0.2401, 0]], "relaxed_in": "r²SCAN+rVV10", "starting_structure": "a calculated one from the Alexandria database"}, "ground_state": {"method": "r²SCAN+rVV10", "program": "dft", "energy_above_hull_meV_per_atom": 61, "magnetic_order": "none"}, "notes_on_the_results": {"notes": ["Without the coupling, neither edge is a threefold level that lies clear of the other bands, so no split-off energy is given."]}, "run_times": {"this_property": ["r²SCAN single point, 2 runs (7 atoms): 6 s (75 k-points) and 8 s (192 k-points) on 4 vCPUs (Intel Xeon).", "r²SCAN single point with band energies, 2 runs (7 atoms, 75 k-points): 8 s (bands at 27 k-points) and 14 s (bands at 61 k-points) on 4 vCPUs (Intel Xeon).", "r²SCAN+SOC single point with band energies (7 atoms, 75 k-points, with a search for the band edges over many further k-points): 6 s on 16 vCPUs (Intel Xeon).", "Together these used 4.0 vCPU-minutes."]}}